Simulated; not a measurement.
{"formula": "C10H10N4O", "space_group": "Cc", "property": "relaxed structure and formation energy", "method": {"name": "r²SCAN+rVV10", "program": "dft", "known_error": "On molecular and organic crystals with hydrogen in our tests, none with a Hubbard U, it put 14 formation energies 0.1 eV per atom below their measured enthalpies, and made volumes 5% too small, on average. Its competing phases and elements may have used any of our builds. Put on one zero, their energies agreed within 0.13 meV per atom in nine of ten, but about one magnetic run in fifty ended in another state."}, "notes": ["The hull is built from a list of measured and predicted phases of these elements, in the same method. Most of those were relaxed by a learned potential and then loosely by DFT, which in a few left the potential's cell as it was.", "The formation energy leaves out zero-point energy, which matters with so much hydrogen, and in our tests those of compounds rich in N–H bonds lay 0.06 to 0.19 eV per atom below their measured enthalpies.", "The cohesive energy is relative to free atoms, and not to free molecules.", "An organic compound can lie far above the hull and still keep, since its bonds change only over high barriers.", "The groups are judged by their atoms' distances, and leave out bonds to metals.", "A label such as C1 counts that element's sites, in the structure's order.", "The formation energy is relative to graphite, H₂ molecules, O₂ molecules and N₂ molecules.", "Our list of phases has no other structure of this formula, so none was compared.", "In a crystal of molecules, the gap in r²SCAN+rVV10 was typically 35 to 45% narrower than by G₀W₀ in our tests."], "values": {"formation_energy_eV_per_atom": 0.002, "energy_above_hull_meV_per_atom": 303, "cohesive_energy_eV_per_atom": 4.9, "band_gap_eV": 2.07, "gap_is_direct": true, "least_direct_gap_eV": 2.07, "density_g_per_cm3": 1.44, "volume_Å3_per_atom": 9.34, "magnetic_order": "none", "covalent_groups_of_non_metals_per_formula_unit": {"C10H10N4O": 1}, "dimensions_of_bonding": 0, "is_polar": true, "nearest_neighbours_Å": {"H–N": 1.01, "C–H": 1.08, "O–N": 1.28, "C–N": 1.3, "C–C": 1.39}, "neighbours": {"C1, C2, C3, C8 and C9": "1 H at 1.08 to 1.09 Å and 2 C at 1.39 to 1.40 Å (C–C–C 120°)", "C4": "1 H at 1.08 Å, 1 N at 1.30 Å and 1 C at 1.43 Å (N–C–C 112°)", "C5": "3 C (1 at 1.39, 1 at 1.40 and 1 at 1.51 Å)", "C6": "2 N at 1.32 and 1.34 Å and 1 C at 1.44 Å", "C7": "1 N at 1.33 Å and 2 C at 1.43 and 1.44 Å", "C10": "2 H at 1.09 Å (108° apart), 1 N at 1.45 Å and 1 C at 1.51 Å (N–C–C 112°)", "H1, H2, H3, H4, H6, H7, H8 and H9": "1 C at 1.08 to 1.09 Å", "H5": "1 N at 1.04 Å, facing 1 O at 1.71 Å (N–H···O 170°)", "H10": "1 N at 1.01 Å, facing 1 O at 2.12 Å (N–H···O 123°)", "O": "1 N at 1.28 Å", "N1": "2 C at 1.34 and 1.45 Å and 1 N at 1.39 Å", "N2": "2 H at 1.01 and 1.04 Å (121° apart) and 1 C at 1.32 Å", "N3": "1 O at 1.28 Å and 1 C at 1.33 Å (O–N–C 115°)", "N4": "1 C at 1.30 Å and 1 N at 1.39 Å (C–N–N 106°)"}, "lowest_mixture_of_other_formulas": [{"formula": "C", "share_of_atoms": 0.36}, {"formula": "NH3", "space_group": "P2_13", "share_of_atoms": 0.32, "formation_energy_eV_per_atom": -0.365, "structure_is_from": "the Materials Project"}, {"formula": "NH4CH2O2N", "space_group": "Ibam", "share_of_atoms": 0.22, "formation_energy_eV_per_atom": -0.731, "structure_is_from": "the Materials Project"}, {"formula": "C3H6N6", "space_group": "P2_1/c", "share_of_atoms": 0.1, "formation_energy_eV_per_atom": -0.23}], "energy_above_that_mixture_meV_per_atom": 303}, "structure": {"cell": {"a": 4.47, "b": 22.922, "c": 9.219, "beta": 98.49}, "sites": [["C", "4a", 0, 0.0143, 0], ["C", "4a", 0.0055, 0.0911, 0.1785], ["C", "4a", 0.1099, 0.0374, 0.1371], ["C", "4a", 0.1042, 0.3798, 0.9845], ["C", "4a", 0.1761, 0.4016, 0.4468], ["C", "4a", 0.2295, 0.3167, 0.1729], ["C", "4a", 0.2831, 0.3292, 0.0258], ["C", "4a", 0.2846, 0.4553, 0.4051], ["C", "4a", 0.2894, 0.3785, 0.5835], ["C", "4a", 0.4374, 0.1307, 0.845], ["H", "4a", 0.0839, 0.0275, 0.4689], ["H", "4a", 0.0906, 0.1103, 0.2839], ["H", "4a", 0.0865, 0.4035, 0.8822], ["H", "4a", 0.2036, 0.4728, 0.2971], ["H", "4a", 0.2731, 0.2652, 0.3606], ["H", "4a", 0.2096, 0.3365, 0.6159], ["H", "4a", 0.2307, 0.1049, 0.8217], ["H", "4a", 0.2775, 0.0132, 0.2104], ["H", "4a", 0.3812, 0.1719, 0.8937], ["H", "4a", 0.4885, 0.2474, 0.2184], ["O", "4a", 0.1098, 0.2414, 0.5059], ["N", "4a", 0.0315, 0.3573, 0.2036], ["N", "4a", 0.3479, 0.2747, 0.2617], ["N", "4a", 0.4571, 0.3013, 0.9436], ["N", "4a", 0.4591, 0.103, 0.5894]], "relaxed_in": "r²SCAN+rVV10", "before_relaxation": {"source": "a measured one from the Crystallography Open Database", "space_group": "Cc", "cell": {"a": 4.47, "b": 23.896, "c": 9.34, "beta": 99.38}, "sites": [["C", "4a", 0, 0.0195, 0], ["C", "4a", 0.0176, 0.0974, 0.1616], ["C", "4a", 0.1194, 0.0446, 0.1303], ["C", "4a", 0.1231, 0.3817, 0.9778], ["C", "4a", 0.1786, 0.4003, 0.4344], ["C", "4a", 0.212, 0.3178, 0.1568], ["C", "4a", 0.2763, 0.33, 0.0151], ["C", "4a", 0.282, 0.4534, 0.4029], ["C", "4a", 0.3017, 0.3755, 0.564], ["C", "4a", 0.4389, 0.129, 0.8288], ["H", "4a", 0.0686, 0.0166, 0.4773], ["H", "4a", 0.0975, 0.115, 0.251], ["H", "4a", 0.1239, 0.4007, 0.8885], ["H", "4a", 0.2013, 0.471, 0.3138], ["H", "4a", 0.2266, 0.2674, 0.3299], ["H", "4a", 0.2363, 0.3392, 0.5862], ["H", "4a", 0.2544, 0.1054, 0.8119], ["H", "4a", 0.269, 0.026, 0.1975], ["H", "4a", 0.3855, 0.1647, 0.8723], ["H", "4a", 0.4216, 0.2505, 0.1929], ["O", "4a", 0.0651, 0.2435, 0.4903], ["N", "4a", 0.0348, 0.3594, 0.1906], ["N", "4a", 0.3093, 0.2749, 0.2424], ["N", "4a", 0.4369, 0.3014, 0.9319], ["N", "4a", 0.4816, 0.1002, 0.5803]]}}, "measured": ["Measured at 150 K: a = 4.470 Å, b = 23.896 Å, c = 9.340 Å and β = 99.38° (Journal of Organic Chemistry, 2003; COD 4022530). The relaxed volume is 5.1% smaller. In the measured cell, the relaxed fractional coordinates put every atom but H within 0.19 Å of its measured place, and every H within 0.34 Å. A measured place of H is often rough, above all where it was found with X-rays, which hardly see H and put it too near the atom that it is bonded to."], "notes_on_the_results": {"notes": ["DFT reaches this structure both by itself and after a learned potential has taken the relaxation's first steps. No distortion of lower symmetry was looked for, except any that an order of spins or orbitals brings, so the crystal may be unstable against one.", "Its volume ends 5% smaller than in the measured structure from which it began. The calculation leaves out thermal and zero-point expansion.", "The strongest bonds, judged by their lengths, form separate C₁₀H₁₀ON₄ groups, and the shortest contact between those is H–O at 1.71 Å. Between atoms other than H it is O–N at 2.74 Å.", "No moments survive from a start with parallel spins.", "The band gap is direct, at the zone-boundary point k = (0.5, 0.5, −0.5). Here k is in the reciprocal axes of the conventional cell."]}, "run_times": {"relaxation_and_ground_state": ["The learned potential PET-MAD, first guess at the structure, which DFT may not use (50 atoms): 47 s on 4 vCPUs (AMD EPYC).", "r²SCAN+rVV10 single point, 2 runs (50 atoms, 20 k-points, spin-polarised): 17 to 21 s each on 16 vCPUs (AMD EPYC).", "r²SCAN+rVV10 relaxation, 5 runs (50 atoms): from 10 s (20 k-points, 2 steps) to 36 s (20 k-points, 15 steps) on 16 vCPUs (AMD EPYC), summing to 1.7 min.", "r²SCAN+rVV10 single point with band energies, 2 runs (50 atoms, 20 k-points): 18 s (bands at 33 k-points) and 30 s (bands at 82 k-points) on 16 vCPUs (AMD EPYC).", "Together these used 53 vCPU-minutes."]}}